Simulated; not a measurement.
{"formula": "Zr3Ag4", "space_group": "I4/mmm", "property": "magnetic moments under pressure", "method": {"name": "r²SCAN, from cells of slightly less and more volume with the shape and atoms relaxed, at 0 K", "program": "dft", "known_error": "In our tests of r²SCAN on three strongly magnetic metals, the net moment's fall with pressure was within 12% of the measured one in two of them, but three times too small in YFe₂, and in 29 crystals whose d ln m/d ln V was 1 or more, another meta-GGA found no magnetic order in half, and typically differed by a factor of two in the rest."}, "notes": ["The remaining notes are on the crystal's structure and ground state.", "r²SCAN can give a metal moments that are too large, or that the real one lacks, and can choose the wrong order."], "caution": "The crystal's structure or ground state is in some doubt; see the notes after the results.", "structure": {"cell": {"a": 3.505, "c": 22.256}, "sites": [["Zr", "2a", 0, 0, 0], ["Zr", "4e", 0, 0, 0.2925], ["Ag", "4e", 0, 0, 0.1359], ["Ag", "4e", 0, 0, 0.4293]], "relaxed_in": "r²SCAN", "starting_structure": "a calculated one, made by putting other elements into a structure from the Materials Project or the Crystallography Open Database and relaxing it with the learned potential PET-OMat"}, "values": {"log_moment_slope_with_log_volume": 0.72, "hydrostatic_bulk_modulus_GPa": 117}, "ground_state": {"method": "r²SCAN", "program": "dft", "energy_above_hull_meV_per_atom": 9, "magnetic_order": "antiferromagnetic", "kind_of_order_is_decided_in_this_method": false}, "notes_on_the_results": {"notes": ["With 2% less and more volume (steps of 0.02 in ln V), and the shape and atoms relaxed, in the same magnetic order, the pressure changes by +2.46 and −2.24 GPa, which is a bulk modulus of 117 GPa. Each 1% of volume changes a by 0.34% and c by 0.32%.", "The integral of the spin density's size, which is 0.09 μB per atom, changes by −1.35% when squeezed and by +1.52% when stretched, so d ln m/d ln V is 0.72.", "The remaining notes are on the crystal's structure and ground state.", "The magnetic order is undecided, since the lowest states are too close to rank with confidence."]}, "run_times": {"this_property": ["r²SCAN relaxation in a fixed cell, 7 runs (14 atoms, 392 k-points, spin-polarised): from 18 s (2 steps) to 46 s (4 steps) on 16 vCPUs (AMD EPYC), summing to 3.6 min."]}}